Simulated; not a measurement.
{"material": "amorphous Hf₄₆Al₃₈Si₁₆ oxide", "family": "amorphous high-κ oxides", "design": {"base": "Hf", "second": "Al", "second_percent": 38, "third": "Si", "third_percent": 16, "fourth": null, "fourth_percent": 0, "nitrogen": 0}, "nominal_atomic_percent": {"Al": 13.52, "Hf": 16.37, "O": 64.41, "Si": 5.69}, "method": "One cell of this glass, which learned potentials quenched from the melt and DFT then relaxed. One cell's values scatter about the glass's. Springs kept the hot anions from pairing. So fast a quench leaves more disorder than a real glass has, and the composition may really crystallise or unmix. VASP then calculated the cells in r²SCAN+rVV10 at one k-point, without spin. A cell counts as relaxed if no force is over 0.15 eV/Å. A learned potential proposes how the ions follow a strain or a field, and directions in which it slides are pinned. That can leave one cell's modulus a fifth too high. The moduli are Voigt's averages, an upper bound. Neighbours are counted within 1.32 times the cation's usual distance to its three nearest anions, and their means are over the cations. The mean bond length averages each kind of bond's median. The formation energy is from the elements' crystals and molecules, whose runs had their own cutoff and k-meshes, with no correction. The electrons' responses are plain r²SCAN's. The spectrum is of independent electrons on a finer mesh, with the empty bands raised by HSE06's shift. Tauc's line is fitted where α is 30,000 to 200,000 per cm, and no gap is given where it ends well below the cells' lowest transitions. The index is at 633 nm, from ε∞ in a finite field, with that spectrum's dispersion.", "check_against_measurements": {"summary": "Against measurements on dense films and bulk glasses of oxides and oxynitrides, this method's mean error, and its root-mean-square error in a change, were: density 1% low and 5% (45 cases); Young's modulus 18% low and 21% (29 cases); index 1% high and 3% (34 cases); dielectric constant κ 3% low and 37% (76 cases); Tauc gap 13% low and 23% (31 cases, and 1 with no value). Over amorphous materials of all sorts, they were 1% high and 2% for 50 bond lengths, and 1% high and 13% for 53 coordination numbers. No formation energy or thermal conductivity was compared.", "properties": {"density": {"bar": "met", "least_change_taken_as_resolved": "12%"}, "Young's modulus": {"bar": "missed, with an error in a change of 21% (23% among films), against a bar of 11% and 64% for predicting no change", "least_change_taken_as_resolved": "26%"}, "refractive index": {"bar": "missed, with an error in a change of 4.1% among films, against a bar of 3.5% and 19% for predicting no change", "least_change_taken_as_resolved": "7%"}, "dielectric constant κ": {"bar": "missed, with an error in a change of 37% (45% among films), against a bar of 15% and 90% for predicting no change", "least_change_taken_as_resolved": "57%"}, "Tauc gap": {"bar": "missed, with an error in a change of 23%, against a bar of 9% and 39% for predicting no change", "least_change_taken_as_resolved": "26%"}, "mean bond length": {"bar": "missed, with an error in a change of 2.7% among films, against a bar of 2% and 22% for predicting no change", "least_change_taken_as_resolved": "4%"}, "mean coordination number": {"bar": "missed, with an error in a change of 13% (15% among films), against a bar of 10% and 69% for predicting no change", "least_change_taken_as_resolved": "17%"}}}, "atoms_in_the_cell": {"Al": 14, "Hf": 17, "O": 67, "Si": 6}, "density_g_per_cm3": 6.371, "youngs_modulus_gpa": 127.577, "mean_coordination": 5.432, "mean_bond_length_angstrom": 1.971, "formation_energy_ev_per_atom": -3.379, "static_dielectric_constant": 14.175, "refractive_index": 1.883, "tauc_gap_ev": 5.608, "bulk_modulus_gpa": 115.413, "shear_modulus_gpa": 48.48, "electronic_dielectric_constant": 3.467, "hse06_gap_between_levels_at_gamma_ev": 5.668, "failures": [], "structure_from_the_learned_potential": {"cubic_cell_side_angstrom": 10.684, "positions_angstrom": {"Al": [[10.131, 10.344, 0.873], [2.876, 10.101, 7.26], [7.6, 8.832, 1.943], [5.329, 3.045, 1.798], [1.047, 4.293, 5.318], [1.175, 4.23, 1.865], [6.949, 8.833, 9.454], [10.17, 5.627, 3.596], [0.189, 1.221, 8.594], [5.215, 2.92, 4.869], [6.71, 9.322, 4.539], [0.28, 10.354, 6.026], [9.216, 1.996, 0.213], [3.375, 6.892, 1.808]], "Hf": [[2.266, 9.758, 0.201], [10.683, 8.372, 8.447], [0.076, 7.503, 1.16], [6.78, 6.09, 4.029], [6.12, 0.532, 6.936], [0.475, 4.901, 8.89], [5.715, 5.605, 0.368], [8.233, 6.378, 9.201], [3.369, 7.445, 9.082], [1.474, 1.189, 3.423], [2.832, 2.713, 10.514], [2.654, 2.471, 6.959], [8.125, 3.134, 8.237], [5.204, 0.036, 0.002], [1.505, 7.97, 4.747], [8.643, 4.654, 1.255], [3.802, 5.131, 4.135]], "O": [[0.138, 7.281, 3.439], [6.732, 4.088, 1.531], [2.054, 9.218, 8.634], [4.097, 9.499, 1.504], [1.714, 0.571, 6.641], [7.706, 6.359, 0.582], [6.137, 4.397, 4.718], [7.841, 2.195, 9.923], [0.404, 8.511, 6.393], [4.114, 0.653, 7.374], [0.967, 10.554, 1.764], [6.127, 1.42, 1.776], [2.047, 7.804, 0.905], [5.642, 1.33, 5.225], [10.304, 10.429, 7.778], [9.831, 6.494, 7.648], [0.516, 4.204, 3.567], [1.102, 9.916, 4.42], [9.299, 8.854, 1.538], [3.988, 6.561, 0.091], [4.895, 6.766, 5.01], [3.21, 0.791, 0.308], [3.229, 8.745, 6.092], [7.969, 6.782, 5.533], [8.479, 5.37, 3.167], [8.741, 0.786, 1.447], [10.096, 2.781, 8.26], [10.515, 5.567, 1.644], [7.969, 5.022, 7.4], [8.568, 8.415, 8.893], [6.319, 10.367, 8.888], [3.884, 3.684, 5.766], [10.073, 0.891, 5.033], [10.053, 5.193, 5.435], [4.44, 3.246, 3.283], [7.37, 10.211, 3.044], [4.313, 3.942, 0.651], [7.731, 10.405, 5.557], [1.597, 6.627, 8.637], [0.292, 9.175, 10.413], [9.119, 4.583, 9.745], [4.438, 7.045, 7.541], [2.114, 5.831, 5.058], [8.089, 1.896, 6.576], [6.735, 9.315, 0.499], [5.063, 6.153, 2.458], [6.094, 2.51, 7.751], [3.004, 8.144, 3.279], [1.336, 4.108, 7.14], [5.075, 1.97, 10.065], [1.405, 4.255, 10.526], [1.892, 2.571, 1.824], [1.7, 2.57, 5.039], [7.158, 7.946, 3.368], [6.213, 4.428, 9.419], [5.91, 8.945, 6.282], [2.573, 5.408, 2.414], [3.724, 3.52, 8.619], [1.832, 1.871, 8.864], [9.863, 3.132, 1.321], [3.198, 0.382, 3.395], [6.34, 7.154, 9.407], [10.382, 0.904, 10.264], [5.089, 9.473, 4.013], [4.11, 9.237, 9.796], [7.981, 1.889, 3.815], [10.205, 6.797, 10.031]], "Si": [[8.502, 1.142, 5.211], [5.265, 3.162, 8.978], [7.525, 1.015, 2.525], [3.843, 9.603, 3.104], [8.947, 5.885, 6.4], [4.664, 7.887, 6.182]]}}, "structure_relaxed_by_dft": {"cubic_cell_side_angstrom": 10.664, "positions_angstrom": {"Al": [[10.104, 10.316, 0.869], [2.875, 10.084, 7.251], [7.58, 8.813, 1.937], [5.314, 3.043, 1.805], [1.031, 4.277, 5.313], [1.159, 4.212, 1.852], [6.932, 8.829, 9.438], [10.156, 5.617, 3.578], [0.2, 1.203, 8.56], [5.202, 2.902, 4.865], [6.716, 9.3, 4.536], [0.271, 10.323, 6.007], [9.219, 1.988, 0.196], [3.36, 6.881, 1.806]], "Hf": [[2.258, 9.752, 0.194], [10.654, 8.353, 8.429], [0.078, 7.49, 1.161], [6.762, 6.064, 4.003], [6.128, 0.526, 6.921], [0.46, 4.907, 8.884], [5.701, 5.598, 0.377], [8.202, 6.368, 9.178], [3.359, 7.439, 9.072], [1.464, 1.167, 3.43], [2.825, 2.702, 10.508], [2.647, 2.47, 6.95], [8.101, 3.136, 8.236], [5.193, 0.051, 0.008], [1.508, 7.94, 4.747], [8.628, 4.634, 1.244], [3.784, 5.115, 4.133]], "O": [[0.145, 7.272, 3.415], [6.715, 4.087, 1.553], [2.048, 9.201, 8.62], [4.096, 9.472, 1.496], [1.69, 0.566, 6.651], [7.698, 6.344, 0.583], [6.13, 4.372, 4.705], [7.814, 2.209, 9.935], [0.408, 8.486, 6.378], [4.113, 0.655, 7.353], [0.958, 10.531, 1.765], [6.112, 1.421, 1.757], [2.044, 7.793, 0.889], [5.641, 1.312, 5.204], [10.255, 10.401, 7.748], [9.805, 6.487, 7.63], [0.514, 4.188, 3.56], [1.117, 9.894, 4.415], [9.274, 8.833, 1.528], [3.98, 6.556, 0.101], [4.879, 6.746, 5.0], [3.219, 0.794, 0.357], [3.225, 8.733, 6.072], [7.928, 6.777, 5.525], [8.468, 5.357, 3.158], [8.733, 0.786, 1.438], [10.075, 2.766, 8.27], [10.493, 5.551, 1.638], [7.954, 5.007, 7.379], [8.547, 8.401, 8.884], [6.309, 10.362, 8.871], [3.88, 3.675, 5.767], [10.072, 0.898, 4.994], [10.031, 5.199, 5.413], [4.42, 3.238, 3.284], [7.353, 10.194, 3.035], [4.313, 3.937, 0.646], [7.746, 10.384, 5.542], [1.583, 6.63, 8.62], [0.286, 9.148, 10.393], [9.094, 4.575, 9.722], [4.441, 7.048, 7.535], [2.102, 5.821, 5.063], [8.094, 1.904, 6.561], [6.722, 9.309, 0.497], [5.052, 6.144, 2.458], [6.09, 2.506, 7.732], [2.991, 8.123, 3.266], [1.316, 4.099, 7.131], [5.038, 1.968, 10.022], [1.4, 4.256, 10.512], [1.889, 2.56, 1.814], [1.698, 2.563, 5.037], [7.165, 7.925, 3.364], [6.208, 4.426, 9.398], [5.913, 8.936, 6.274], [2.562, 5.395, 2.41], [3.709, 3.54, 8.591], [1.841, 1.848, 8.867], [9.868, 3.12, 1.307], [3.201, 0.374, 3.399], [6.316, 7.154, 9.408], [10.369, 0.88, 10.229], [5.092, 9.417, 4.007], [4.099, 9.234, 9.766], [7.969, 1.9, 3.796], [10.185, 6.766, 10.007]], "Si": [[8.499, 1.154, 5.191], [5.247, 3.169, 8.946], [7.512, 1.017, 2.511], [3.846, 9.578, 3.099], [8.92, 5.88, 6.38], [4.663, 7.877, 6.164]]}}, "run_times": ["melt and quench on the learned potential PET-MAD-S 1.6 (with VASP's single points, to correct its pressure), 6 runs (101 to 104 atoms): 2,910 to 8,757 s each on 4 vCPUs (AMD EPYC, Intel Xeon).", "r²SCAN+rVV10 relaxation in VASP, 6 runs (101 to 104 atoms): 232 to 738 s each on 16 vCPUs (AMD EPYC, Intel Xeon).", "r²SCAN response to a field in VASP, 4 runs (104 atoms): 679 to 1,542 s each on 16 vCPUs (AMD EPYC, Intel Xeon).", "r²SCAN+rVV10 force constants in VASP, 4 runs (104 atoms): 521 to 804 s each on 16 vCPUs (AMD EPYC, Intel Xeon).", "r²SCAN+rVV10 elastic constants in VASP, 6 runs (101 to 104 atoms): 720 to 1,093 s each on 16 vCPUs (AMD EPYC, Intel Xeon).", "HSE06 levels in VASP, 4 runs (104 atoms): 199 to 289 s each on 16 vCPUs (AMD EPYC).", "r²SCAN optical spectrum in VASP, 4 runs (104 atoms): 376 to 650 s each on 16 vCPUs (AMD EPYC, Intel Xeon)."]}